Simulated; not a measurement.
{"formula": "Ti4ON3", "space_group": "Pm-3m", "property": "vacancy", "of": {"defect": "N vacancy", "charge": 0}, "method": {"name": "r²SCAN supercell, relaxed in a fixed cell", "program": "dft", "known_error": "In 25 pure metals the vacancy's energy was 0.3 eV from the measured one on average and up to 1.1 eV off; no alloy or metallic compound was checked, and of magnetic compounds only two oxides, whose O vacancies were 0.3 and 0.9 eV too high."}, "notes": ["It is in a supercell of 72 atoms that repeats every 9.5 Å.", "In the compound the chemical potential of N is at most its element's, and wherever it is lower, the vacancy costs less by as much."], "structure": {"cell": {"a": 4.238}, "sites": [["Ti", "1a", 0, 0, 0], ["Ti", "3c", 0, 0.5, 0.5], ["O", "1b", 0.5, 0.5, 0.5], ["N", "3d", 0.5, 0, 0]], "relaxed_in": "r²SCAN", "starting_structure": "an ordered model of a disordered alloy, made by putting other elements into a structure from the Materials Project or the Crystallography Open Database and relaxing it with the learned potential PET-OMat"}, "values": {"formation_energy_with_its_atom_put_in_its_element_eV": 2.98, "the_same_with_no_atom_moved_eV": 3.11, "element_as": "N₂ molecules", "change_of_net_moment_muB": 0.0}, "ground_state": {"method": "r²SCAN", "program": "dft", "energy_above_hull_meV_per_atom": 59, "magnetic_order": "none"}, "notes_on_the_results": {"notes": ["Relaxing moves the nearest atoms: 6 Ti by 0.06 Å outwards on average.", "A learned potential (PET-OMat) gave DFT its first guess, and found no other low minimum by pushing the atoms around this vacancy."]}, "run_times": {"this_property": ["The learned potential PET-OMat, relaxations of a supercell with a vacancy (71 atoms, 1 defect position): 27 s on 16 vCPUs (Intel Xeon).", "r²SCAN relaxation in a fixed cell, 2 runs (3×3×3 k-mesh): 37 s (72 atoms, 4 steps) and 38 s (71 atoms, 5 steps) on 16 vCPUs (AMD EPYC).", "r²SCAN single point, 5 runs: from 24 s (8 atoms, 1,944 k-points) to 2.5 min (71 atoms, 6×6×6 k-mesh) on 16 vCPUs (AMD EPYC), summing to 5.6 min.", "r²SCAN single point (8 atoms, 243 k-points): 13 s on 4 vCPUs (AMD EPYC).", "Together these used 2.0 vCPU-hours.", "Its runs, timed or not, include those on the perfect crystal, but not any shared ones behind its element's energy."]}}